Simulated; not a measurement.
{"formula": "La2CuGe3", "space_group": "Fmmm", "property": "optical response and colour of a metal", "method": {"name": "r²SCAN", "program": "dft", "known_error": "In our tests on 21 metals, its reflectance near 633 nm missed the measured one by 4 percentage points in the median, but by 19 to 28 in copper, TiN and AuAl₂, and in an earlier test by 38 in VN."}, "notes": ["The spectrum is that of independent particles, without local fields or spin–orbit coupling. The free electrons' damping isn't calculated, but taken as 0.1 eV. The transitions between bands are smeared by 0.1 eV, and their lifetimes, which would smooth peaks and dips, are left out.", "A reflectance is a flat surface's at normal incidence, and the colour is that of its mirror reflection in daylight. They and ε are means over polarisations. The film is free-standing and has that mean ε, and the sunlight is AM1.5G. The sphere is far smaller than the wavelength, and a value for a range is a mean over photon energy. The dip is the lowest clear local minimum from 390 to 750 nm, and its place is only rough.", "r²SCAN misplaces the f levels of La, so the transitions from or to them are unreliable.", "The lowest plasmon is taken as the first energy at which ε₁ rises through zero with an ε₂ under 2, or under 5 if that zero is sharp. The strongest peak of energy loss can lie far higher. Over 8 eV ε₁ often grazes zero, so the plasmon can be many eV wide, and another zero could have counted. Its energy hasn't been tested against measurement."], "structure": {"cell": {"a": 8.42, "b": 8.845, "c": 14.564}, "sites": [["La", "8f", 0.25, 0.25, 0.25], ["La", "8h", 0, 0.2424, 0], ["Cu", "8i", 0, 0, 0.3335], ["Ge", "8i", 0, 0, 0.1713], ["Ge", "16n", 0.2398, 0, 0.4145]], "relaxed_in": "r²SCAN", "starting_structure": "a calculated one from the Alexandria database"}, "values": {"unscreened_plasma_energy_of_free_electrons_eV": 2.6, "least_unscreened_plasma_energy_over_polarisations_eV": 2.38, "polarisation_of_plasmon_and_onset": "along a", "lowest_plasmon_eV": 13.66, "interband_onset_eV": null, "reflectance_percent": {"450 nm": 45, "550 nm": 45, "633 nm": 51, "650 nm": 52}, "permittivity_at_633_nm": {"ε1": -0.16, "ε2": 19}, "dip_in_reflectance": {"wavelength_nm": 500, "reflectance_percent": 43}, "interband_ε2": {"0.5 eV": 27, "0.75 eV": 21, "1 eV": 20, "1.25 eV": 25, "1.5 eV": 26, "2 eV": 18, "3 eV": 14, "5 eV": 8.9}, "plasmonic_quality_−ε1/ε2_at_633_nm": 0.01, "colour_CIELAB": {"L*": 73, "a*": 4, "b*": 2, "C*": 4}, "sunlight_absorbed_by_an_opaque_piece_percent": 49, "daylight_through_a_10_nm_film_percent": 29, "width_of_hyperbolic_range_eV": 0.0, "absorption_of_a_small_sphere_in_water_um2_per_um3": {"400 to 700 nm": 14, "700 to 1350 nm": 4.6}, "mean_interband_ε2_from_800_to_2500_nm": 23}, "ground_state": {"method": "r²SCAN", "program": "dft", "energy_above_hull_meV_per_atom": 0, "magnetic_order": "none"}, "notes_on_the_results": {"notes": ["The free electrons' plasma energy is 2.60 eV (2.8 along a, 2.4 along b and 2.6 along c). The plasmon is given for light polarised along a, where the crystal conducts best. That polarisation's ε₁ first rises through zero at 0.51 eV, but with an ε₂ of 39 that is too damped to count as a plasmon. The lowest zero that is sharp, or has little loss, is the plasmon at 13.66 eV.", "Up to 8 eV, the mean ε₂ of the transitions between bands has a local peak of 27 at 1.4 eV. For light polarised along a, the ε₂ of the transitions between bands is already over 1 at 0.3 eV, the lowest energy that is looked at, so no onset is given. A clear window, in which it stays under 1 just above the plasmon, is looked for only where the plasmon lies under 5 eV.", "At 633 nm, by axis, ε is −1.2 + 24i along a, 1.8 + 9.2i along b and −1.1 + 24i along c. Depending on the polarisation, it reflects 57% along a, 37% along b and 58% along c, a contrast of 20 points by the unrounded values.", "The absorption of a small sphere of it in water has no strong, clear peak between 0.5 and 5 eV, but rises to 57 μm² per μm³ by 5 eV. The sphere's plasmon needs ε₁ near −3.5 and a small ε₂.", "From 3.23 eV to 4.24 eV, ε₁ is negative for one polarisation and positive for another, and that is the widest of several such stretches. But to count as hyperbolic it has to be larger in size than ε₂ in both, and no such range is 0.05 eV wide. Within that stretch it comes nearest at 3.68 eV, where ε is −5.1 + 13i along a, 4.1 + 11i along b and −3.2 + 13i along c."]}, "run_times": {"this_property": ["r²SCAN single point with independent-particle optics (12 atoms, 200 k-points, 100-point k-mesh for the optics, 210 bands, k·p interpolation between the k-points): 3.3 min on 4 vCPUs (AMD EPYC)."]}}